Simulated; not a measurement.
{"series": "The ions of MnX3, in the gas", "what_changes": "the ligand X", "about": "These values are gathered from the members' own records, and the series may have further members that aren't given here. A pair of members is compared in the methods that have both. The methods disagree on it if two put it in opposite orders, each by more than any stated margin, and it's otherwise too close to tell if one is within that margin. Signs are counted likewise. A percentage is null where the mean size is within the margin. Agreement between methods doesn't show that they're right.", "quantities": [{"quantity": "the vertical ionisation energy, in eV", "methods_and_checks": ["Single points in PySCF, in a triple-zeta basis with diffuse functions (quadruple zeta for CCSD(T)), on ωB97X-D3(BJ) structures, with a shared spin–orbit shift and, unless the value is vertical, zero-point energy. A member may never have been made. The check that follows covers only the members that are marked as within it. On 24 measured vertical ionisation energies of transition metals' compounds (d⁰ and d¹⁰ halides and oxides, metallocenes and two carbonyls), ωB97M-V is off by a mean of 0.22 eV (2.3%), which passes the limit of 5% that was set beforehand, as do its trends."], "members": [{"member": "MnF3 (X = F)", "note": "CCSD(T) is unsure, since its triples move it by 0.90 eV for this value. The double hybrid lies 0.98 eV outside the other functionals' range for this value. Either side may be wrong, as where one determinant describes a species badly. Its own record has more doubts.", "ωB97M-V": 12.69, "PBE0-D3(BJ)": 12.44, "r²SCAN-D4": 11.75, "B2GP-PLYP-D3(BJ)": 13.66, "CCSD(T)": 12.67}, {"member": "MnCl3 (X = Cl)", "note": "In ωB97M-V, MnCl3⁺ at the neutral's structure is a mixture of spins (⟨S²⟩ is 4.37, against 3.75 for a pure quartet), and no energy is corrected for that. In B2GP-PLYP-D3(BJ), MnCl3⁺ at the neutral's structure slid away from the electronic state that it started in.", "ωB97M-V": 11.17, "PBE0-D3(BJ)": 10.82, "r²SCAN-D4": 10.35, "B2GP-PLYP-D3(BJ)": 11.39, "CCSD(T)": 11.22}, {"member": "MnBr3 (X = Br)", "note": "In ωB97M-V, MnBr3⁺ at the neutral's structure is a mixture of spins (⟨S²⟩ is 5.04, against 3.75 for a pure quartet), and no energy is corrected for that.", "ωB97M-V": 10.27, "PBE0-D3(BJ)": 10.09, "r²SCAN-D4": 9.75, "B2GP-PLYP-D3(BJ)": 10.33, "CCSD(T)": 10.36}, {"member": "MnI3 (X = I)", "note": "In ωB97M-V, MnI3⁺ at the neutral's structure is a mixture of spins (⟨S²⟩ is 5.45, against 3.75 for a pure quartet), and no energy is corrected for that. The run of MnI3⁺ at the neutral's structure with spin–orbit coupling didn't converge in its own spin, so its values lack that shift. Its own record has more doubts.", "ωB97M-V": 9.23, "PBE0-D3(BJ)": 8.97, "r²SCAN-D4": 8.77, "B2GP-PLYP-D3(BJ)": 9.2, "CCSD(T)": 9.2}], "agreement": {"margin": 0.05, "all methods": {"on_each_member's_sign": {"agree": 4, "disagree": 0}, "on_each_pair's_order": {"agree": 6, "disagree": 0}}, "PBE0-D3(BJ) against ωB97M-V": {"on_each_member's_sign": {"agree": 4, "disagree": 0}, "on_each_pair's_order": {"agree": 6, "disagree": 0}, "mean_difference": -0.26, "mean_absolute_difference_as_percent_of_the_mean_size": 2.4, "mean_absolute_difference_in_changes_between_members_as_percent_of_their_mean_size": 4.6}, "r²SCAN-D4 against ωB97M-V": {"on_each_member's_sign": {"agree": 4, "disagree": 0}, "on_each_pair's_order": {"agree": 6, "disagree": 0}, "mean_difference": -0.685, "mean_absolute_difference_as_percent_of_the_mean_size": 6.3, "mean_absolute_difference_in_changes_between_members_as_percent_of_their_mean_size": 15.4}, "B2GP-PLYP-D3(BJ) against ωB97M-V": {"on_each_member's_sign": {"agree": 4, "disagree": 0}, "on_each_pair's_order": {"agree": 6, "disagree": 0}, "mean_difference": 0.305, "mean_absolute_difference_as_percent_of_the_mean_size": 3.0, "mean_absolute_difference_in_changes_between_members_as_percent_of_their_mean_size": 28.0}, "CCSD(T) against ωB97M-V": {"on_each_member's_sign": {"agree": 4, "disagree": 0}, "on_each_pair's_order": {"agree": 6, "disagree": 0}, "mean_difference": 0.0225, "mean_absolute_difference_as_percent_of_the_mean_size": 0.4, "mean_absolute_difference_in_changes_between_members_as_percent_of_their_mean_size": 3.8}}}, {"quantity": "the adiabatic ionisation energy, in eV", "methods_and_checks": ["Single points in PySCF, in a triple-zeta basis with diffuse functions (quadruple zeta for CCSD(T)), on ωB97X-D3(BJ) structures, with a shared spin–orbit shift and, unless the value is vertical, zero-point energy. A member may never have been made. Each ion has the lowest form that any start reached. Other isomers weren't searched for, and may lie lower. The check that follows covers only the members that are marked as within it. On 23 measured adiabatic ionisation energies of transition metals' compounds (small oxides, carbonyls, Cp compounds and three monofluorides), ωB97M-V is off by a mean of 0.22 eV (2.9%), which passes the limit of 5% that was set beforehand, as do its trends."], "members": [{"member": "MnF3 (X = F)", "note": "CCSD(T) is unsure, since its triples move it by 0.91 eV for this value.", "ωB97M-V": 11.92, "PBE0-D3(BJ)": 11.71, "r²SCAN-D4": 11.15, "B2GP-PLYP-D3(BJ)": 11.72, "CCSD(T)": 11.85}, {"member": "MnCl3 (X = Cl)", "note": "MnCl3⁺ has 1 new Cl–Cl contact at a bonding distance (2.01 Å). So this value isn't comparable with an intact ion's. In r²SCAN-D4 the adiabatic ionisation energy is above the vertical one, by up to 0.57 eV in electronic energy, which a method's own lowest structures and states couldn't give. These are single points on ωB97X-D3(BJ)'s, so at least one of the two values is poor there.", "ωB97M-V": 10.28, "PBE0-D3(BJ)": 10.39, "r²SCAN-D4": 10.91, "B2GP-PLYP-D3(BJ)": 10.29, "CCSD(T)": 10.3}, {"member": "MnBr3 (X = Br)", "note": "MnBr3⁺ has 1 new Br–Br contact at a bonding distance (2.30 Å). So this value isn't comparable with an intact ion's. In r²SCAN-D4 the adiabatic ionisation energy is above the vertical one, by up to 0.14 eV in electronic energy, which a method's own lowest structures and states couldn't give. These are single points on ωB97X-D3(BJ)'s, so at least one of the two values is poor there.", "ωB97M-V": 9.37, "PBE0-D3(BJ)": 9.48, "r²SCAN-D4": 9.96, "B2GP-PLYP-D3(BJ)": 9.3, "CCSD(T)": 9.35}, {"member": "MnI3 (X = I)", "note": "MnI3⁺ has 1 new I–I contact at a bonding distance (2.66 Å). So this value isn't comparable with an intact ion's. In ωB97M-V, MnI3 is a mixture of spins (⟨S²⟩ is 6.90, against 6.00 for a pure quintet), and no energy is corrected for that.", "ωB97M-V": 8.56, "PBE0-D3(BJ)": 8.54, "r²SCAN-D4": 8.66, "B2GP-PLYP-D3(BJ)": 8.49, "CCSD(T)": 8.42}], "agreement": {"margin": 0.05, "all methods": {"on_each_member's_sign": {"agree": 4, "disagree": 0}, "on_each_pair's_order": {"agree": 6, "disagree": 0}}, "PBE0-D3(BJ) against ωB97M-V": {"on_each_member's_sign": {"agree": 4, "disagree": 0}, "on_each_pair's_order": {"agree": 6, "disagree": 0}, "mean_difference": -0.0025, "mean_absolute_difference_as_percent_of_the_mean_size": 1.1, "mean_absolute_difference_in_changes_between_members_as_percent_of_their_mean_size": 9.9}, "r²SCAN-D4 against ωB97M-V": {"on_each_member's_sign": {"agree": 4, "disagree": 0}, "on_each_pair's_order": {"agree": 6, "disagree": 0}, "mean_difference": 0.138, "mean_absolute_difference_as_percent_of_the_mean_size": 5.2, "mean_absolute_difference_in_changes_between_members_as_percent_of_their_mean_size": 42.7}, "B2GP-PLYP-D3(BJ) against ωB97M-V": {"on_each_member's_sign": {"agree": 4, "disagree": 0}, "on_each_pair's_order": {"agree": 6, "disagree": 0}, "mean_difference": -0.0825, "mean_absolute_difference_as_percent_of_the_mean_size": 0.9, "mean_absolute_difference_in_changes_between_members_as_percent_of_their_mean_size": 5.7}, "CCSD(T) against ωB97M-V": {"on_each_member's_sign": {"agree": 4, "disagree": 0}, "on_each_pair's_order": {"agree": 6, "disagree": 0}, "mean_difference": -0.0525, "mean_absolute_difference_as_percent_of_the_mean_size": 0.6, "mean_absolute_difference_in_changes_between_members_as_percent_of_their_mean_size": 4.8}}}, {"quantity": "the adiabatic electron affinity, in eV", "methods_and_checks": ["Single points in PySCF, in a triple-zeta basis with diffuse functions (quadruple zeta for CCSD(T)), on ωB97X-D3(BJ) structures, with a shared spin–orbit shift and, unless the value is vertical, zero-point energy. A member may never have been made. Each ion has the lowest form that any start reached. Other isomers weren't searched for, and may lie lower. The check that follows covers only the members that are marked as within it. On 36 measured adiabatic electron affinities of transition metals' compounds (mostly oxides and carbonyls, with only two halides), ωB97M-V is off by a mean of 0.20 eV (9.8%), which passes the limit of 12% that was set beforehand, as do its trends."], "members": [{"member": "MnF3 (X = F)", "ωB97M-V": 3.49, "PBE0-D3(BJ)": 3.31, "r²SCAN-D4": 2.87, "B2GP-PLYP-D3(BJ)": 3.69, "CCSD(T)": 3.61}, {"member": "MnCl3 (X = Cl)", "ωB97M-V": 4.75, "PBE0-D3(BJ)": 4.48, "r²SCAN-D4": 4.05, "B2GP-PLYP-D3(BJ)": 4.78, "CCSD(T)": 4.79}, {"member": "MnBr3 (X = Br)", "ωB97M-V": 4.84, "PBE0-D3(BJ)": 4.54, "r²SCAN-D4": 4.13, "B2GP-PLYP-D3(BJ)": 4.89, "CCSD(T)": 4.89}, {"member": "MnI3 (X = I)", "note": "In ωB97M-V, MnI3 is a mixture of spins (⟨S²⟩ is 6.90, against 6.00 for a pure quintet), and no energy is corrected for that.", "ωB97M-V": 4.59, "PBE0-D3(BJ)": 4.38, "r²SCAN-D4": 4.31, "B2GP-PLYP-D3(BJ)": 4.51, "CCSD(T)": 4.62}], "agreement": {"margin": 0.05, "all methods": {"on_each_member's_sign": {"agree": 4, "disagree": 0}, "on_each_pair's_order": {"agree": 4, "disagree": 2}}, "PBE0-D3(BJ) against ωB97M-V": {"on_each_member's_sign": {"agree": 4, "disagree": 0}, "on_each_pair's_order": {"agree": 6, "disagree": 0}, "mean_difference": -0.24, "mean_absolute_difference_as_percent_of_the_mean_size": 5.4, "mean_absolute_difference_in_changes_between_members_as_percent_of_their_mean_size": 10.0}, "r²SCAN-D4 against ωB97M-V": {"on_each_member's_sign": {"agree": 4, "disagree": 0}, "on_each_pair's_order": {"agree": 4, "disagree": 2}, "mean_difference": -0.578, "mean_absolute_difference_as_percent_of_the_mean_size": 13.1, "mean_absolute_difference_in_changes_between_members_as_percent_of_their_mean_size": 32.5}, "B2GP-PLYP-D3(BJ) against ωB97M-V": {"on_each_member's_sign": {"agree": 4, "disagree": 0}, "on_each_pair's_order": {"agree": 6, "disagree": 0}, "mean_difference": 0.05, "mean_absolute_difference_as_percent_of_the_mean_size": 2.0, "mean_absolute_difference_in_changes_between_members_as_percent_of_their_mean_size": 20.4}, "CCSD(T) against ωB97M-V": {"on_each_member's_sign": {"agree": 4, "disagree": 0}, "on_each_pair's_order": {"agree": 6, "disagree": 0}, "mean_difference": 0.06, "mean_absolute_difference_as_percent_of_the_mean_size": 1.4, "mean_absolute_difference_in_changes_between_members_as_percent_of_their_mean_size": 6.7}}}, {"quantity": "the peak of the total cross section for ionisation by electrons, in Å²", "methods_and_checks": ["The binary-encounter-Bethe (BEB) model, on PySCF's Hartree–Fock orbitals with its threshold moved to DFT's ionisation energy, or on G₀W₀'s levels from ωB97X-D3(BJ). Both have core potentials beyond Ne. On 1 measured peak cross section of a transition metal's compound, BEB on Hartree–Fock's levels is off by 0.30 Å² (2.0%), but that is too few to judge."], "members": [{"member": "MnF3 (X = F)", "BEB on Hartree–Fock's levels": 5.59, "BEB on G₀W₀'s levels": 6.94}, {"member": "MnCl3 (X = Cl)", "BEB on Hartree–Fock's levels": 11.6, "BEB on G₀W₀'s levels": 13.1}, {"member": "MnBr3 (X = Br)", "BEB on Hartree–Fock's levels": 14.1, "BEB on G₀W₀'s levels": 15.9}, {"member": "MnI3 (X = I)", "note": "In ωB97M-V, MnI3 is a mixture of spins (⟨S²⟩ is 6.90, against 6.00 for a pure quintet), and no energy is corrected for that.", "BEB on Hartree–Fock's levels": 18.0, "BEB on G₀W₀'s levels": 19.6}], "agreement": {"BEB on G₀W₀'s levels against BEB on Hartree–Fock's levels": {"on_each_member's_sign": {"agree": 4, "disagree": 0}, "on_each_pair's_order": {"agree": 6, "disagree": 0}, "mean_difference": 1.56, "mean_absolute_difference_as_percent_of_the_mean_size": 12.7, "mean_absolute_difference_in_changes_between_members_as_percent_of_their_mean_size": 3.6}}}, {"quantity": "the mean static electronic polarisability, in Å³", "methods_and_checks": ["ωB97M-V without its VV10 term, in PySCF, with all electrons in x2c-TZVPPall and diffuse functions. The polarisability is the electronic part alone, from the dipole in small static fields. The check that follows covers only the members that are marked as within it. On 16 measured polarisabilities (of hydrides, halides, three metallocenes and OsO4), ωB97M-V is off by a mean of 0.31 Å³ (3.6%), which passes the limit of 6% that was set beforehand, as do its trends."], "members": [{"member": "MnF3 (X = F)", "ωB97M-V": 4.29}, {"member": "MnCl3 (X = Cl)", "ωB97M-V": 11.8}, {"member": "MnBr3 (X = Br)", "ωB97M-V": 16.6}, {"member": "MnI3 (X = I)", "note": "In ωB97M-V, MnI3 is a mixture of spins (⟨S²⟩ is 6.90, against 6.00 for a pure quintet), and no energy is corrected for that.", "ωB97M-V": 22.0}]}]}